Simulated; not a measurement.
{"formula": "Li2Ni3Ge2", "space_group": "R-3m", "property": "relaxed structure and formation energy", "method": {"name": "r²SCAN", "program": "dft", "known_error": "On alloys and other crystals with few anions or none in our tests, it missed measured formation enthalpies by 0.05 eV per atom and volumes by 1.5% on average. Its competing phases and elements may have used any of our builds. Put on one zero, their energies agreed within 0.13 meV per atom in nine of ten, but about one magnetic run in fifty ended in another state."}, "notes": ["A learned potential took the relaxation's first steps, and DFT finished it. No distortion of lower symmetry was looked for, except any that an order of spins or orbitals brings, so the crystal may be unstable against one.", "The hull is built from a list of measured and predicted phases of these elements, in the same method. Most of those were relaxed by a learned potential and then loosely by DFT, which in a few left the potential's cell as it was.", "In our tests the cohesive energies of 22 transition metals missed by 0.4 eV per atom on average, and a compound carries its elements' errors in proportion.", "The states at the Fermi level are averaged over about 0.1 eV.", "A label such as Ni1 counts that element's sites, in the structure's order.", "The formation energy is relative to bcc Li, ferromagnetic fcc Ni and diamond Ge."], "structure": {"cell": {"a": 3.978, "c": 19.424}, "sites": [["Li", "6c", 0, 0, 0.1352], ["Ni", "3a", 0, 0, 0], ["Ni", "6c", 0, 0, 0.2789], ["Ge", "6c", 0, 0, 0.4039]], "relaxed_in": "r²SCAN", "before_relaxation": {"source": "a calculated one from the Alexandria database", "space_group": "C2/m", "cell": {"a": 6.949, "b": 4.048, "c": 6.864, "beta": 110.26}, "sites": [["Li", "4i", 0.1363, 0, 0.4093], ["Ni", "2a", 0, 0, 0], ["Ni", "4i", 0.2783, 0, 0.8338], ["Ge", "4i", 0.4048, 0, 0.2163]]}}, "values": {"formation_energy_eV_per_atom": -0.354, "energy_above_hull_meV_per_atom": 0, "cohesive_energy_eV_per_atom": 3.91, "band_gap_eV": 0.0, "states_at_fermi_level_per_eV_per_atom": 0.39, "unenhanced_sommerfeld_coefficient_mJ_per_K2_per_mol_of_atoms": 0.91, "density_g_per_cm3": 6.27, "volume_Å3_per_atom": 12.68, "magnetic_order": "none", "dimensions_of_bonding": 3, "is_polar": false, "nearest_neighbours_Å": {"Ni–Ge": 2.32, "Ni–Ni": 2.53, "Li–Li": 2.6}, "neighbours": {"Li": "3 Li at 2.60 Å, 3 Ge at 2.62 Å and 5 Ni (1 at 2.63, 3 at 2.78 and 1 at 2.79 Å)", "Ni1": "6 Ni at 2.53 Å, 2 Li at 2.63 Å and 6 Ge at 2.67 Å", "Ni2": "4 Ge (3 at 2.32 and 1 at 2.43 Å), 3 Ni at 2.53 Å and 4 Li (3 at 2.78 and 1 at 2.79 Å)", "Ge": "7 Ni (3 at 2.32, 1 at 2.43 and 3 at 2.67 Å) and 3 Li at 2.62 Å"}, "shortest_distances_of_other_pairs_Å": {"Ge–Ge": 3.58}, "lowest_mixture_of_other_formulas": [{"formula": "Li3Ni2Ge2", "space_group": "R-3m", "share_of_atoms": 0.458, "formation_energy_eV_per_atom": -0.399, "structure_is_from": "Alexandria"}, {"formula": "Li6Ni16Ge7", "space_group": "Fm-3m", "share_of_atoms": 0.345, "formation_energy_eV_per_atom": -0.314, "structure_is_by_analogy": true}, {"formula": "LiNi6Ge4", "space_group": "P-6m2", "share_of_atoms": 0.196, "formation_energy_eV_per_atom": -0.299, "structure_is_from": "Alexandria"}], "energy_above_that_mixture_meV_per_atom": -4}, "notes_on_the_results": {"notes": ["The crystal's relaxation began in space group C2/m with 7 atoms in the primitive cell, and ended within 0.03 Å of the higher symmetry of space group R-3m.", "Another structure of this formula, one from Alexandria in space group C2/m, lies 2 meV per atom above the crystal, which counts as a tie, and has nearly the same volume.", "No lower state came from starting with parallel or opposed spins."]}, "run_times": {"relaxation_and_ground_state": ["The learned potential PET-OMat, first guess at the structure, which DFT may not use (7 atoms): 6 s on 4 vCPUs (Intel Xeon).", "r²SCAN single point, 7 runs: from 5 s (7 atoms, 392 k-points, light settings) to 24 s (14 atoms, 196 k-points, spin-polarised, light settings) on 4 vCPUs (Intel Xeon), summing to 79 s.", "r²SCAN single point, 2 runs (14 atoms, 196 k-points, spin-polarised, light settings): 12 to 15 s each on 16 vCPUs (Intel Xeon).", "r²SCAN relaxation (7 atoms, 500 k-points, 9 steps): 21 s on 16 vCPUs (Intel Xeon).", "r²SCAN single point with band energies (7 atoms, 500 k-points, bands at 266 k-points): 14 s on 4 vCPUs (Intel Xeon).", "Together these used 19 vCPU-minutes."]}}